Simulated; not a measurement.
{"formula": "NbO2F", "space_group": "P2_12_12_1", "property": "band gap", "method": {"name": "HSE06, without phonons or spin–orbit coupling, but for the values that name the coupling", "program": "dft"}, "notes": ["HSE06's band edges were sought on its k-mesh, at points where the ground state's bands lie at or near their edges, and where its own levels pointed to a narrower gap. So a place that symmetry doesn't fix is usually taken from those bands, and is only rough.", "Coordinates of k are in the reciprocal axes of the conventional cell."], "caution": "The crystal's structure or ground state is in some doubt; see the notes after the results.", "structure": {"cell": {"a": 4.714, "b": 4.986, "c": 8.808}, "sites": [["Nb", "4a", 0.2104, 0.2657, 0.1528], ["O", "4a", 0.0021, 0.6192, 0.5022], ["O", "4a", -0.0058, 0.5667, 0.1851], ["F", "4a", 0.0021, 0.0509, 0.6903]], "relaxed_in": "r²SCAN", "starting_structure": "a calculated one from the Materials Project"}, "values": {"band_gap_eV": 4.37, "gap_type": "indirect", "valence_top_at": "near k = (0, 0.3, 0)", "conduction_bottom_at": "near k = (0.45, 0, 0)", "least_direct_gap_eV": 4.46, "least_direct_gap_at": "near k = (0, 0, 0.33)", "band_gap_with_spin_orbit_eV": 4.33}, "measured": ["Measured on NbO2F (alloy, Pm-3m): band gap 3.2 eV.", "Measured on NbO2F (alloy, Pm-3m): band gap 3.1 eV (diffuse reflectance).", "Measured on NbO2F (ReO3 type, Pm-3m): optical gap 3.1 eV (diffuse reflectance)."], "ground_state": {"method": "r²SCAN", "program": "dft", "energy_above_hull_meV_per_atom": 47, "band_gap_eV": 3.37, "magnetic_order": "none"}, "notes_on_the_results": {"notes": ["The gap with spin–orbit coupling is HSE06's, less the 0.04 eV that the coupling takes from the gap in r²SCAN on this structure.", "The remaining notes are on the crystal's structure and ground state.", "The crystal's relaxation moved far from the starting structure.", "The crystal lies 47 meV per atom above another structure of this formula, one from our own calculations in space group P3_121."], "on_the_method": {"known_error": "In our tests on 35 oxides of early transition metals to which it gave over 4 eV, HSE06's gap was always wider than the measured one, mostly an edge of absorption, by 1.0 eV on average."}}, "run_times": {"this_property": ["HSE06 single point with band energies (16 atoms, 32 k-points, bands at 5 k-points): 25 s on 16 vCPUs (Intel Xeon).", "r²SCAN+SOC single point with band energies (16 atoms, 48 k-points, with a search for the band edges over many further k-points): 52 s on 16 vCPUs (Intel Xeon).", "Together these used 21 vCPU-minutes.", "Of these, the runs added for a study of the band edges with spin–orbit coupling (methods run: r²SCAN+SOC) used 14 vCPU-minutes.", "A calculation may also rest on runs that weren't added for it."]}}